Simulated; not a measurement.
{"material": "amorphous SiO₂/largely crystalline HfO₂ with an oxide layer of 75% Ce and 25% Ta", "family": "dipole layers between amorphous silica and largely crystalline hafnia", "design": {"dopant": "Ce", "codopant": "Ta", "share": 25}, "added_cations_1e14_per_cm2": {"Ce": 5.44, "Ta": 1.81}, "method": "Learned potentials made this structure. NEP89 quenched the two films, and PET-MAD relaxed them, and then, with every mass set to 25 u, melted the middle of the stack at 5000 K, held it at 3200 K for 4.5 ps, cooled it to 1400 K in 9 ps and then to 100 K, and relaxed it. r²SCAN at 500 eV (PAW, Γ point, dipole correction) then relaxed it for up to 12 steps, towards 0.12 eV/Å. Atoms tagged 0 stayed where the potentials put them, and those tagged 2 moved as one body. The undoped stacks' and crystalline oxides' values were calculated beforehand in the DFT code, with the same PAW files. A threshold shift is the vacuum step of a blank, which is the same stack with a layer of HfO₂, less this stack's.", "check_against_measurements": "This method missed its check: for six elements, differences between mean shifts were 0.32 V off, where 0.25 was allowed and predicting no change gives 0.44. That supports a large change's direction, and not its size. The other quantities are unchecked. No measured shift was compared for Ce.", "limits": "There is no silicon channel, gate metal or fixed charge, and the layer was put at the interface by hand. The potentials have no explicit long-range electrostatics. PET-MAD's energies favour large dipoles more than r²SCAN's do, so it probably exaggerates differences between layers. The slab's free faces can set its gap. The melt's height is fixed by an assumed volume for each oxide, which the added thickness mostly repeats.", "note": "This is one small glass. Its step scatters from glass to glass by 0.6 to 1.2 V, depending on the layer, so only the mean of many is a prediction. A state's shares are as the DFT code divides it among the atoms, and another division would give other shares.", "zero_of_the_shifts": "The blank only adds HfO₂ to HfO₂, which should shift nothing, yet its vacuum step lies 0.26 ± 0.05 V from that of the stack with no layer, for an unknown cause. So the zero of these shifts is unsure by about that much, and those from the blank were mostly more negative than the measured ones.", "threshold_shift_of_all_cells_V": {"mean": -0.373, "standard_error": 0.055, "cells": 120, "mean_from_the_stack_with_no_layer": -0.098}, "r2SCAN": {"vacuum_step_hafnia_less_silica_eV": -1.491, "slab_gap_eV": 1.258, "highest_filled_state_shares": {"O": 0.95, "Si": 0.0, "Hf": 0.04, "Ce": 0.0, "Ta": 0.0}, "lowest_empty_state_shares": {"O": 0.04, "Si": 0.0, "Hf": 0.0, "Ce": 0.96, "Ta": 0.0}, "threshold_shift_V": 0.215, "largest_force_left_eV_per_angstrom": 0.07, "dopants": {"Ce": {"effective_coordination_number": 5.85, "oxygen_bond_angstrom": 2.294, "share_of_its_oxygens_on_Si": 0.33, "share_of_its_oxygens_on_Hf": 0.57}, "Ta": {"effective_coordination_number": 5.25, "oxygen_bond_angstrom": 1.953, "share_of_its_oxygens_on_Si": 0.11, "share_of_its_oxygens_on_Hf": 0.33}}, "Si_O_Si_bridges": 44, "oxygens_on_one_Si": 9, "O_O_bonds": 0}, "structure_from_the_learned_potentials": {"cell_angstrom": [10.5, 10.5, 30.0], "elements": "O O O O O O Si O Si Si Si O O O O O Si Si Si O O O O O O Si Si Si O O O Si O O O O Si O O O O Si O O O O Si Si O O Si Si O O Si O O O O O Si Si Si Si O O O Si O O O Si O O Hf O O Hf Hf Hf O O O Hf O O O O Hf O O O Hf O O Hf O O O O Hf O Hf O O Hf O O O O O O Hf Hf Hf O Hf Hf O O O Hf Hf O Hf O O O Hf O Hf O O O O O O O O Hf Hf O O Hf O O O O O Ce O Ce Ta Ce Ce O Ce Ta O O O O O O O O O Ce O", "tags": "0100011001001011101011011001110111101000011011110111000011000001101010102222111211211221221221212221112212222111221111111222111212112121212222111111111111111111111111111", "positions_angstrom": [[2.609, 7.785, 8.5], [7.457, 4.344, 11.623], [5.663, 5.964, 8.717], [4.306, 8.141, 6.552], [8.296, 1.01, 6.389], [8.097, 8.8, 11.97], [9.055, 4.623, 11.65], [8.242, 5.737, 7.712], [5.286, 4.387, 8.651], [8.889, 4.281, 14.485], [10.488, 8.053, 6.666], [6.395, 3.799, 7.642], [3.159, 2.935, 11.62], [2.153, 3.563, 5.932], [5.581, 3.597, 10.027], [1.145, 9.811, 9.727], [2.656, 4.468, 11.703], [8.825, 5.439, 6.226], [1.323, 8.233, 9.376], [3.838, 4.085, 7.989], [4.603, 1.006, 10.498], [3.604, 5.728, 11.231], [0.274, 1.742, 6.222], [7.14, 10.096, 16.791], [6.674, 6.78, 12.43], [6.728, 1.001, 6.719], [0.624, 3.317, 6.466], [6.679, 6.349, 14.042], [7.688, 7.047, 9.96], [7.564, 1.802, 10.914], [6.477, 1.127, 8.347], [5.651, 0.276, 9.484], [10.067, 4.216, 15.589], [6.706, 10.008, 10.458], [5.583, 2.595, 12.395], [6.797, 8.0, 7.736], [0.54, 3.515, 9.661], [1.538, 8.068, 6.148], [9.853, 0.628, 8.416], [2.889, 5.972, 6.477], [6.051, 10.086, 6.295], [3.2, 7.289, 11.569], [0.794, 1.954, 10.052], [4.785, 4.361, 5.572], [3.805, 0.744, 13.057], [1.53, 4.461, 10.518], [4.245, 1.798, 11.902], [0.063, 0.517, 9.848], [9.567, 6.902, 5.928], [9.604, 3.998, 10.26], [7.898, 0.173, 11.424], [8.001, 7.27, 11.515], [9.976, 4.324, 5.896], [4.895, 9.647, 8.617], [7.15, 6.618, 8.529], [6.222, 2.207, 5.735], [3.254, 7.454, 13.207], [1.739, 7.584, 10.833], [7.487, 4.775, 5.463], [0.604, 3.731, 8.021], [3.409, 4.463, 6.455], [5.507, 8.925, 7.298], [6.265, 3.812, 6.021], [6.595, 3.056, 11.202], [6.452, 7.831, 14.671], [0.049, 7.833, 8.318], [9.601, 3.974, 13.033], [2.859, 7.511, 6.917], [9.234, 6.242, 11.782], [9.984, 9.557, 6.317], [7.169, 0.283, 12.937], [9.77, 0.587, 6.81], [8.886, 3.587, 22.523], [1.893, 8.838, 22.53], [7.136, 10.252, 23.008], [3.636, 1.192, 24.537], [3.589, 7.416, 20.717], [3.651, 0.695, 19.179], [1.843, 3.353, 20.348], [5.388, 2.339, 24.111], [1.905, 10.054, 14.982], [0.224, 9.893, 16.987], [3.641, 8.883, 24.488], [0.317, 0.673, 18.872], [2.221, 7.303, 18.573], [1.889, 6.116, 22.72], [7.139, 6.443, 24.532], [1.941, 9.837, 18.909], [7.137, 5.002, 23.007], [1.888, 3.588, 22.526], [8.71, 4.82, 18.825], [5.391, 3.585, 22.524], [3.637, 10.251, 23.012], [0.062, 1.929, 17.166], [8.887, 8.836, 22.526], [7.039, 5.848, 19.006], [0.139, 6.442, 24.535], [5.386, 0.864, 22.723], [7.138, 1.193, 24.533], [5.211, 10.038, 14.811], [3.627, 5.989, 19.276], [0.216, 4.638, 20.95], [8.887, 2.34, 24.108], [3.639, 3.634, 24.482], [3.762, 9.973, 20.825], [1.89, 7.587, 24.112], [1.888, 0.866, 22.722], [0.137, 1.194, 24.535], [3.64, 6.441, 24.533], [3.612, 4.714, 20.873], [5.448, 9.886, 18.81], [5.294, 4.612, 18.866], [0.138, 10.253, 23.011], [3.638, 5.002, 23.006], [8.922, 8.937, 20.431], [7.043, 9.949, 20.921], [5.401, 3.233, 20.384], [1.761, 8.468, 20.396], [7.032, 4.788, 20.864], [7.434, 7.6, 19.96], [5.195, 1.932, 18.732], [5.389, 7.588, 24.108], [1.888, 2.339, 24.11], [0.137, 8.884, 24.486], [5.428, 8.619, 20.399], [6.718, 5.752, 16.981], [7.322, 2.312, 20.094], [8.888, 0.863, 22.72], [3.264, 5.976, 14.643], [5.386, 8.836, 22.523], [7.01, 0.857, 18.599], [8.864, 10.435, 19.002], [5.389, 6.114, 22.718], [10.43, 2.294, 20.054], [7.135, 8.885, 24.483], [3.638, 2.184, 20.685], [7.138, 3.636, 24.484], [4.914, 2.107, 15.431], [0.135, 3.635, 24.482], [0.138, 5.003, 23.008], [8.888, 7.588, 24.111], [8.889, 6.115, 22.72], [0.238, 10.116, 20.861], [8.966, 3.667, 20.385], [5.382, 5.443, 14.438], [2.066, 2.031, 15.434], [1.606, 6.344, 15.792], [4.386, 8.347, 11.186], [3.536, 4.524, 16.187], [5.741, 3.992, 16.416], [9.466, 0.866, 14.696], [7.259, 1.121, 15.091], [0.491, 0.781, 15.696], [5.603, 9.055, 12.763], [1.373, 4.035, 16.664], [7.224, 2.151, 17.084], [5.616, 8.627, 16.669], [3.628, 0.743, 15.134], [3.676, 10.429, 16.901], [2.055, 1.886, 18.795], [7.626, 3.278, 14.765], [3.881, 7.604, 15.998], [5.241, 7.228, 18.776], [2.105, 4.576, 18.737], [8.126, 5.733, 14.397], [2.359, 4.795, 13.267], [10.46, 7.691, 20.157], [1.932, 8.375, 16.738], [9.483, 0.197, 11.003]]}, "structure_after_r2SCAN": {"cell_angstrom": [10.5, 10.5, 30.0], "elements": "O O O O O O Si O Si Si Si O O O O O Si Si Si O O O O O O Si Si Si O O O Si O O O O Si O O O O Si O O O O Si Si O O Si Si O O Si O O O O O Si Si Si Si O O O Si O O O Si O O Hf O O Hf Hf Hf O O O Hf O O O O Hf O O O Hf O O Hf O O O O Hf O Hf O O Hf O O O O O O Hf Hf Hf O Hf Hf O O O Hf Hf O Hf O O O Hf O Hf O O O O O O O O Hf Hf O O Hf O O O O O Ce O Ce Ta Ce Ce O Ce Ta O O O O O O O O O Ce O", "tags": "0100011001001011101011011001110111101000011011110111000011000001101010102222111211211221221221212221112212222111221111111222111212112121212222111111111111111111111111111", "positions_angstrom": [[2.609, 7.785, 8.5], [7.455, 4.321, 11.611], [5.663, 5.964, 8.717], [4.306, 8.141, 6.552], [8.296, 1.01, 6.389], [8.129, 8.768, 11.942], [9.054, 4.592, 11.578], [8.242, 5.737, 7.712], [5.286, 4.387, 8.651], [8.881, 4.235, 14.365], [10.488, 8.053, 6.666], [6.395, 3.799, 7.642], [3.167, 2.935, 11.486], [2.153, 3.563, 5.932], [5.582, 3.579, 10.013], [1.164, 9.811, 9.714], [2.649, 4.457, 11.583], [8.825, 5.439, 6.226], [1.316, 8.232, 9.358], [3.838, 4.085, 7.989], [4.625, 0.99, 10.449], [3.608, 5.695, 11.078], [0.274, 1.742, 6.222], [7.116, 10.039, 16.586], [6.685, 6.746, 12.326], [6.728, 1.001, 6.719], [0.624, 3.317, 6.466], [6.692, 6.296, 13.931], [7.741, 7.059, 9.925], [7.57, 1.782, 10.887], [6.477, 1.127, 8.347], [5.671, 0.262, 9.455], [10.042, 4.205, 15.479], [6.738, 9.975, 10.403], [5.573, 2.567, 12.358], [6.797, 8.0, 7.736], [0.509, 3.494, 9.632], [1.538, 8.068, 6.148], [9.853, 0.628, 8.416], [2.889, 5.972, 6.477], [6.051, 10.086, 6.295], [3.22, 7.253, 11.435], [0.798, 1.949, 10.055], [4.785, 4.361, 5.572], [3.747, 0.726, 12.92], [1.467, 4.476, 10.478], [4.237, 1.802, 11.813], [0.08, 0.512, 9.834], [9.567, 6.902, 5.928], [9.552, 3.959, 10.183], [7.915, 0.158, 11.367], [8.047, 7.244, 11.474], [9.976, 4.324, 5.896], [4.895, 9.647, 8.617], [7.15, 6.618, 8.529], [6.222, 2.207, 5.735], [3.377, 7.416, 13.068], [1.723, 7.567, 10.811], [7.487, 4.775, 5.463], [0.604, 3.731, 8.021], [3.409, 4.463, 6.455], [5.507, 8.925, 7.298], [6.265, 3.812, 6.021], [6.596, 3.036, 11.173], [6.477, 7.778, 14.552], [0.049, 7.833, 8.318], [9.625, 3.913, 12.937], [2.859, 7.511, 6.917], [9.265, 6.205, 11.732], [9.984, 9.557, 6.317], [7.128, 0.236, 12.843], [9.77, 0.587, 6.81], [8.848, 3.499, 22.224], [1.855, 8.75, 22.23], [7.098, 10.164, 22.709], [3.598, 1.104, 24.238], [3.548, 7.322, 20.455], [3.591, 0.628, 18.893], [1.785, 3.269, 20.073], [5.35, 2.251, 23.812], [1.902, 9.962, 14.759], [0.145, 9.812, 16.677], [3.604, 8.796, 24.189], [0.264, 0.598, 18.564], [2.178, 7.238, 18.321], [1.852, 6.028, 22.421], [7.101, 6.355, 24.233], [1.88, 9.766, 18.598], [7.1, 4.914, 22.707], [1.851, 3.501, 22.226], [8.665, 4.759, 18.534], [5.353, 3.497, 22.225], [3.6, 10.163, 22.712], [0.021, 1.842, 16.857], [8.85, 8.748, 22.227], [7.017, 5.793, 18.747], [0.102, 6.355, 24.235], [5.349, 0.777, 22.423], [7.101, 1.106, 24.233], [5.159, 9.939, 14.622], [3.586, 5.922, 19.008], [0.177, 4.553, 20.647], [8.849, 2.252, 23.808], [3.602, 3.546, 24.183], [3.696, 9.878, 20.524], [1.852, 7.5, 23.813], [1.851, 0.778, 22.422], [0.1, 1.106, 24.236], [3.602, 6.353, 24.234], [3.589, 4.623, 20.574], [5.398, 9.806, 18.547], [5.264, 4.541, 18.569], [0.1, 10.165, 22.711], [3.601, 4.914, 22.707], [8.898, 8.869, 20.145], [6.998, 9.896, 20.604], [5.34, 3.163, 20.106], [1.722, 8.403, 20.114], [6.986, 4.729, 20.568], [7.403, 7.559, 19.64], [5.15, 1.855, 18.474], [5.351, 7.5, 23.809], [1.85, 2.251, 23.811], [0.1, 8.796, 24.186], [5.374, 8.543, 20.13], [6.676, 5.742, 16.73], [7.273, 2.246, 19.847], [8.85, 0.775, 22.421], [3.3, 5.923, 14.498], [5.349, 8.749, 22.224], [6.962, 0.756, 18.42], [8.837, 10.369, 18.724], [5.351, 6.026, 22.418], [10.376, 2.233, 19.718], [7.098, 8.797, 24.183], [3.578, 2.101, 20.402], [7.1, 3.548, 24.185], [4.92, 2.012, 15.255], [0.098, 3.548, 24.182], [0.1, 4.916, 22.708], [8.851, 7.5, 23.812], [8.851, 6.027, 22.421], [0.208, 10.05, 20.555], [8.922, 3.598, 20.093], [5.396, 5.379, 14.282], [2.046, 1.956, 15.188], [1.61, 6.247, 15.598], [4.391, 8.313, 11.02], [3.544, 4.433, 15.987], [5.746, 3.911, 16.236], [9.45, 0.819, 14.375], [7.255, 1.052, 14.94], [0.456, 0.699, 15.394], [5.611, 8.976, 12.616], [1.39, 3.92, 16.451], [7.212, 2.087, 16.913], [5.587, 8.546, 16.497], [3.615, 0.672, 14.94], [3.641, 10.344, 16.698], [2.011, 1.839, 18.482], [7.623, 3.236, 14.64], [3.84, 7.545, 15.814], [5.192, 7.16, 18.519], [2.056, 4.519, 18.474], [8.144, 5.695, 14.274], [2.356, 4.782, 13.142], [10.424, 7.62, 19.876], [1.85, 8.3, 16.493], [9.5, 0.178, 10.99]]}, "run_times": ["melt and quench of 2 cells with the learned potential PET-MAD, 64 runs (169 atoms): 2,068 to 5,326 s each on 4 vCPUs (AMD EPYC, Intel Xeon).", "r²SCAN relaxation, 127 runs (169 atoms): 461 to 5,617 s each on 16 vCPUs (AMD EPYC, Intel Xeon).", "HSE06 single point, 4 runs (169 atoms): 771 to 1,297 s each on 16 vCPUs (AMD EPYC, Intel Xeon)."]}